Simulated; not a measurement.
{"formula": "LiNiBO3", "space_group": "P-1", "property": "refractive index and optical absorption", "method": {"name": "r²SCAN+U by independent particles, moved to HSE06's gap, without excitons, local fields, phonons or spin–orbit coupling", "program": "dft", "known_error": "We have no test on magnets, and in our tests on 54 other crystals with direct gaps over 1.2 eV, it missed the refractive index measured below the gap by 3% on average."}, "notes": ["In a magnet one shift for all transitions is crude, and those within an ion's own shell, which colour many such crystals, are missing.", "The onsets share the error of HSE06's gap. In our tests on 44 magnetic insulators of 3d metals, HSE06 missed the measured gap, mostly an edge of absorption, by 0.7 eV on average, and was usually too wide.", "The remaining notes are on the crystal's structure and ground state.", "In our tests on oxides of divalent Mn or Ni, the gap in r²SCAN with a U was mostly too narrow, by up to 1.8 eV.", "r²SCAN+U can choose the wrong magnetic order, or give one to a crystal that really has none."], "structure": {"cell": {"a": 4.808, "b": 5.099, "c": 5.792, "alpha": 94.28, "beta": 112.71, "gamma": 116.52}, "sites": [["Li", "2i", 0.0534, 0.1104, 0.3217], ["Ni", "2i", 0.3241, 0.7375, 0.2491], ["B", "2i", 0.3079, 0.5954, 0.746], ["O", "2i", 0.1255, 0.6641, 0.8524], ["O", "2i", 0.2628, 0.307, 0.7094], ["O", "2i", 0.4962, 0.1876, 0.3434]], "relaxed_in": "r²SCAN+U (U = 2.4 eV on Ni)", "starting_structure": "a calculated one from the Materials Project"}, "values": {"refractive_index_at_long_wavelengths": 1.74, "electronic_permittivity": 3.03, "refractive_index_at_589_nm": 1.77, "refractive_index_at_589_nm_by_polarisation": {"at 54° from c": 1.72, "at 15° from b": 1.78, "at 32° from a": 1.8}, "birefringence_at_long_wavelengths": 0.08, "birefringence_at_589_nm": 0.088, "abbe_number": 44, "onset_of_direct_absorption_at_1_per_μm_eV": 4.79, "onset_above_band_gap_eV": 0.13, "onset_of_direct_absorption_at_10_per_μm_eV": 5.39, "direct_absorption_at_589_nm_per_μm": 0, "efficiency_of_an_ideal_solar_cell_0.5_μm_thick_by_direct_absorption_percent": 0.0}, "ground_state": {"method": "r²SCAN+U", "program": "dft", "energy_above_hull_meV_per_atom": 54, "magnetic_order": "antiferromagnetic"}, "notes_on_the_results": {"notes": ["Every transition is moved up by 1.19 eV, which makes the least direct gap 4.71 eV, as in HSE06. The band gap in HSE06 is 4.66 eV, and without phonons nothing is absorbed between the two.", "The transition across r²SCAN+U's least direct gap is weak: its Kane energy 2|p|²/m is 0.03 eV, as a mean over polarisations. No transition at that point up to 3.0 eV higher has a mean Kane energy of 1 eV.", "Some polarisation reaches 1 per μm at 4.72 eV, and at 5.08 eV all of them do, a spread of 0.36 eV. The first polarisation lies at 60° from a and the last at 38° from c, 60° apart.", "Up to 12 eV, the mean ε₂, smoothed by 0.1 eV, has peaks of 1.5 at 5.6 eV, 1.2 at 6.6 eV and 3.1 at 10.6 eV.", "The remaining notes are on the crystal's structure and ground state.", "Another structure of this formula, one from the Materials Project in space group P-6, lies 19 meV per atom below the crystal."]}, "run_times": {"this_property": ["HSE06 single point with band energies (24 atoms, 24 k-points, bands at 5 k-points, spin-polarised): 64 s on 16 vCPUs (Intel Xeon).", "r²SCAN+U single point with independent-particle optics (24 atoms, 192 k-points, 96-point k-mesh for the optics, 161 bands, k·p interpolation between the k-points, spin-polarised): 40 s on 16 vCPUs (AMD EPYC).", "r²SCAN+U single point with independent-particle optics (24 atoms, 192 k-points, 1 k-point for the optics, 56 empty bands, spin-polarised): 2.0 min on 16 vCPUs (Intel Xeon).", "Together these used 60 vCPU-minutes."]}}